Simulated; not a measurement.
{"formula": "ScCrRh4Al2", "space_group": "P4/mmm", "property": "Bader charges", "method": {"name": "r²SCAN, with Bader's analysis of the density", "program": "our DFT code", "known_error": "In our tests on over 100 crystals, our DFT code's and VASP's mean charges of an element differed by 0.01 e in the median, and by about 0.3 e at most, in perchlorates, where our DFT code's match a calculation with all the electrons."}, "notes": ["Sites are numbered by element in the order of the structure's list, and are given only where an element's atoms differ by 0.05 e or more.", "A Bader charge is not an oxidation state: in a salt it's usually smaller, and in an alloy it also counts how the atoms share the space.", "Our own script averages the atoms' charges, and gives any maximum of the density on a bond between two like atoms of a non-metal or metalloid to those atoms.", "Electrons between the atoms, as in an electride, count as an atom's unless the density has a maximum there.", "The remaining notes are on the crystal's structure and ground state.", "r²SCAN can give a metal moments that are too large, or that the real one lacks, and can choose the wrong order."], "structure": {"cell": {"a": 4.315, "c": 6.08}, "sites": [["Sc", "1a", 0, 0, 0], ["Cr", "1d", 0.5, 0.5, 0.5], ["Rh", "4i", 0, 0.5, 0.2588], ["Al", "1b", 0, 0, 0.5], ["Al", "1c", 0.5, 0.5, 0]], "relaxed_in": "r²SCAN", "starting_structure": "a calculated one from the Open Quantum Materials Database"}, "values": {"mean_charges_e": {"Sc": 1.58, "Cr": 0.95, "Rh": -1.52, "Al": 1.77}, "charges_of_unlike_sites_e": {"Al1": 1.87, "Al2": 1.67}, "mean_basin_volumes_Å3": {"Sc": 9.1, "Cr": 9.9, "Rh": 20.3, "Al": 6.6}}, "ground_state": {"method": "r²SCAN", "program": "our DFT code", "energy_above_hull_meV_per_atom": 0, "magnetic_order": "antiferromagnetic"}, "run_times": {"this_property": ["Our DFT code, r²SCAN single point with Bader charges (16 atoms, 384 k-points, spin-polarised): 26 s on 16 vCPUs (AMD EPYC)."]}}